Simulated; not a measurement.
{"formula": "Na2Te", "space_group": "Fm-3m", "property": "relaxed structure and ground state", "method": {"name": "BLYP", "program": "dft", "in_general": "The crystal is relaxed with density functional theory in a plane-wave PAW code, using BLYP, a GGA functional, with spin. DFT starts from a learned potential's guess (PET-MAD or PET-OMat) where that lies near the starting structure, and from the starting structure too where the guess goes far. A few collinear magnetic orders are tried wherever a moment survives, and the relaxation keeps the starting symmetry unless such an order lowers it. All this is at 0 K, for perfectly ordered crystals, without zero-point energy, spin–orbit coupling, a Hubbard U or long-range dispersion forces.", "caveats": ["Spin–orbit coupling, which is left out, may narrow this gap. In our tests on 257 tellurides, pooled over methods from PBE and r²SCAN to hybrids and G₀W₀, it took 0.2 eV off the gap in the median, and up to 0.6."]}, "values": {"volume_Å3_per_atom": 33.97, "density_g_per_cm3": 2.83, "formation_energy_eV_per_atom": -1.078, "band_gap_eV": 2.03, "least_direct_gap_eV": 2.03, "magnetic_order": "none"}, "structure": {"cell": {"a": 7.415}, "sites": [["Na", "8c", 0.25, 0.25, 0.25], ["Te", "4a", 0, 0, 0]], "relaxed_in": "BLYP", "starting_structure": "a measured one from the Crystallography Open Database", "before_relaxation": {"space_group": "Fm-3m", "cell": {"a": 7.331}, "sites": [["Na", "8c", 0.25, 0.25, 0.25], ["Te", "4a", 0, 0, 0]]}}, "measured": ["Measured at an unlisted temperature: a = 7.331 Å (Klemm et al., Zeitschrift für anorganische und allgemeine Chemie 241, 281, 1939; COD 1538741). Cells that old were often given in kX units, and so may be 0.2% too short. The relaxed volume is 3.5% larger."], "notes_on_the_results": {"notes": ["Relaxed Na₂Te: space group Fm-3m, 3 atoms in the primitive cell, 33.97 Å³ per atom, 2.83 g/cm³", "Neighbours: Na has 4 Te at 3.21 Å [NaTe₄ tetrahedron]. Te has 8 Na at 3.21 Å [TeNa₈ cube]. The shortest Na–Na distance is 3.71 Å.", "Formation energy: −1.078 eV per atom, from bcc Na (space group Im-3m) and trigonal Te (space group P3_121).", "Magnetism: no moments survive from a start with parallel spins.", "Band gap (BLYP): 2.03 eV, direct, at Γ. Spin–orbit coupling, which is left out, may narrow this gap. In our tests on 257 tellurides, pooled over methods from PBE and r²SCAN to hybrids and G₀W₀, it took 0.2 eV off the gap in the median, and up to 0.6."]}, "run_times": {"this_calculation": ["The learned potential PET-MAD, first guess at the structure, which DFT may not use (3 atoms): 10 s on 4 vCPUs (AMD EPYC).", "BLYP single point, 2 runs (3 atoms): 1 s (7×7×7 k-mesh) and 3 s (5×5×5 k-mesh, spin-polarised) on 4 vCPUs (AMD EPYC).", "BLYP relaxation (3 atoms, 5×5×5 k-mesh, 5 steps): 5 s on 4 vCPUs (AMD EPYC).", "BLYP single point with band energies, 2 runs (3 atoms, 5×5×5 k-mesh): 1 s (bands at 29 k-points) and 1 s (bands at 2 k-points) on 4 vCPUs (AMD EPYC).", "Together these used 84 vCPU-seconds."]}}